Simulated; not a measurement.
{"formula": "RbLaF4", "space_group": "Pnma", "property": "relaxed structure and formation energy", "method": {"name": "r²SCAN", "program": "dft", "known_error": "On oxides and halides in our tests, it missed measured formation enthalpies by 0.07 eV per atom and volumes by 1% on average. Its competing phases and elements may have used any of our builds. Put on one zero, their energies agreed within 0.13 meV per atom in nine of ten, but about one magnetic run in fifty ended in another state."}, "notes": ["A learned potential took the relaxation's first steps, and DFT finished it. No distortion of lower symmetry was looked for, except any that an order of spins or orbitals brings, so the crystal may be unstable against one.", "The hull is built from a list of measured and predicted phases of these elements, in the same method. Most of those were relaxed by a learned potential and then loosely by DFT, which in a few left the potential's cell as it was.", "A label such as F1 counts that element's sites, in the structure's order.", "The formation energy is relative to bcc Rb, double hcp La and F₂ molecules.", "Our list of phases has no other structure of this formula, so none was compared.", "The gap of a halide in r²SCAN is typically 25 to 35% too narrow, by our tests."], "values": {"formation_energy_eV_per_atom": -4.007, "energy_above_hull_meV_per_atom": 0, "cohesive_energy_eV_per_atom": 5.37, "band_gap_eV": 7.12, "gap_is_direct": false, "least_direct_gap_eV": 7.13, "density_g_per_cm3": 4.96, "volume_Å3_per_atom": 16.77, "magnetic_order": "none", "dimensions_of_bonding": 3, "is_polar": false, "nearest_neighbours_Å": {"La–F": 2.33, "Rb–F": 2.73}, "neighbours": {"Rb": "9 F (7 at 2.73 to 2.87 and 2 at 3.39 Å)", "La": "9 F at 2.33 to 2.58 Å", "F1": "1 La at 2.33 Å and 4 Rb (2 at 2.83 and 2 at 2.87 Å)", "F2": "2 La at 2.43 Å (105° apart) and 2 Rb at 2.73 and 2.82 Å", "F3": "3 La (1 at 2.50 and 2 at 2.58 Å) and 2 Rb at 3.39 Å", "F4": "3 La (1 at 2.47 and 2 at 2.52 Å) and 1 Rb at 2.74 Å"}, "shortest_distances_of_other_pairs_Å": {"Rb–Rb": 3.6, "La–La": 3.86}, "lowest_mixture_of_other_formulas": [{"formula": "Rb2LaF5", "space_group": "Pnma", "share_of_atoms": 0.667, "formation_energy_eV_per_atom": -3.715, "structure_is_from": "Alexandria"}, {"formula": "LaF3", "space_group": "P-3c1", "share_of_atoms": 0.333, "formation_energy_eV_per_atom": -4.508, "structure_is_from": "the Materials Project"}], "energy_above_that_mixture_meV_per_atom": -27}, "measured": ["Measured at 295 K: a = 6.463 Å, b = 3.865 Å and c = 16.176 Å (Rollet et al., Inorganic Chemistry, 2012; COD 4328355). The relaxed volume is 0.4% smaller. In the measured cell, the relaxed fractional coordinates put every atom within 0.02 Å of its measured place.", "Measured: volume 16.84 Å³/atom (295 K, diffraction)."], "structure": {"cell": {"a": 6.466, "b": 3.858, "c": 16.136}, "sites": [["Rb", "4c", 0.2237, 0.25, 0.2009], ["La", "4c", 0.2519, 0.25, 0.9413], ["F", "4c", 0.0957, 0.25, 0.8108], ["F", "4c", 0.1085, 0.25, 0.3692], ["F", "4c", 0.1344, 0.25, 0.5375], ["F", "4c", 0.4997, 0.25, 0.4436]], "relaxed_in": "r²SCAN", "before_relaxation": {"source": "a measured one from the Crystallography Open Database", "space_group": "Pnma", "cell": {"a": 6.463, "b": 3.865, "c": 16.176}, "sites": [["Rb", "4c", 0.2249, 0.25, 0.2007], ["La", "4c", 0.2518, 0.25, 0.9412], ["F", "4c", 0.0934, 0.25, 0.8111], ["F", "4c", 0.1086, 0.25, 0.3697], ["F", "4c", 0.1339, 0.25, 0.5369], ["F", "4c", 0.4993, 0.25, 0.444]]}}, "notes_on_the_results": {"notes": ["Through its 9 F, La shares faces with 2 La, and edges with 4 La. That count leaves out Rb.", "The relaxed crystal is itself among the listed phases, one from the Materials Project, and the Materials Project or the COD lists a sample in its space group.", "No moments survive from a start with parallel spins.", "The band gap is indirect, from a point near k = (0.4, 0.43, 0) to the zone-boundary point k = (0, 0.5, 0). The least direct gap lies at a point near k = (0.37, 0.45, 0.08). Here k is in the reciprocal axes of the conventional cell."]}, "run_times": {"relaxation_and_ground_state": ["r²SCAN single point (24 atoms, 24 k-points, spin-polarised): 3 s on one H100 GPU.", "r²SCAN single point (24 atoms, 100 k-points): 41 s on 4 vCPUs (Intel Xeon Platinum 8259CL).", "r²SCAN relaxation (24 atoms, 24 k-points, 4 steps): 17 s on 4 vCPUs (Intel Xeon 6975P-C).", "r²SCAN single point with band energies (24 atoms, 24 k-points, bands at 58 k-points): 19 s on 4 vCPUs (AMD EPYC 9R45).", "r²SCAN single point with band energies (24 atoms, 24 k-points, bands at 30 k-points): 8 s on 16 vCPUs (AMD EPYC).", "Together these used 7.3 vCPU-minutes and 3 s of an H100."]}}